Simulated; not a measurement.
{"material": "amorphous As₂₉Se₃₈Te₃₃", "nominal_atomic_percent": {"As": 29.0, "Se": 38.0, "Te": 33.0}, "how_its_cells_were_made": "A learned potential (a NEP) cooled 6 melts of about 100 atoms (starting temperature 1200 K) at 0.7 K/ps, under 0.3 GPa, and another, PET-MAD, annealed them. VASP, in r²SCAN+rVV10 without spin, then relaxed each glass's atoms and volume at 0 K. The melts were cooled under a load, which was chosen to bring six trial glasses near their measured densities. So fast a quench leaves more disorder than a real glass has, and the composition may really crystallise or unmix.", "cell": "Number 6 of 6. One cell's values scatter about the glass's.", "atoms_in_the_cell": {"As": 30, "Se": 39, "Te": 34}, "structure": {"method": "A learned potential's quench, last relaxed in r²SCAN+rVV10 by our DFT code.", "cubic_cell_side_angstrom": 14.758, "positions_angstrom": {"As": [[12.3, 1.52, 14.28], [1.04, 1.18, 14.56], [0.23, 0.73, 7.96], [9.89, 4.73, 9.91], [7.49, 11.17, 6.28], [6.89, 5.21, 6.02], [10.76, 11.22, 1.17], [3.42, 5.93, 5.71], [2.03, 7.92, 8.79], [8.36, 5.89, 14.27], [2.89, 3.25, 8.05], [2.24, 12.51, 13.04], [14.14, 3.82, 11.69], [6.69, 3.41, 12.37], [11.03, 1.48, 2.44], [1.48, 12.89, 5.43], [1.91, 4.93, 0.18], [5.03, 10.04, 12.28], [3.19, 14.26, 2.75], [7.67, 1.15, 1.94], [13.98, 11.98, 8.33], [2.39, 11.33, 8.08], [9.93, 8.83, 7.64], [11.72, 10.03, 9.98], [3.91, 14.62, 8.06], [6.5, 0.0, 11.04], [6.15, 10.31, 1.01], [12.94, 2.18, 8.0], [12.16, 9.55, 3.82], [6.29, 2.56, 8.42]], "Se": [[10.98, 8.89, 1.8], [4.19, 6.8, 9.13], [8.12, 3.34, 7.05], [2.33, 9.93, 10.1], [12.7, 4.58, 13.35], [1.2, 2.34, 9.48], [9.8, 10.44, 5.87], [0.07, 13.82, 9.68], [11.58, 12.15, 8.74], [4.35, 12.29, 11.8], [4.3, 0.77, 10.3], [9.83, 6.73, 6.32], [9.02, 4.03, 12.86], [9.25, 0.41, 3.61], [6.29, 1.2, 13.21], [3.17, 11.87, 0.35], [1.51, 12.45, 3.05], [5.87, 0.71, 6.92], [12.0, 11.9, 3.09], [6.84, 9.46, 7.73], [2.3, 3.02, 13.54], [7.14, 10.37, 13.53], [13.82, 10.5, 11.05], [2.87, 0.02, 13.53], [5.79, 1.07, 3.37], [12.38, 2.79, 10.28], [4.59, 12.3, 8.04], [11.05, 6.75, 10.55], [7.9, 1.73, 10.07], [12.26, 14.52, 1.29], [1.53, 4.84, 6.81], [2.98, 3.99, 2.14], [0.01, 7.64, 5.34], [14.1, 0.63, 12.95], [12.41, 8.95, 7.92], [4.83, 3.97, 5.53], [9.85, 4.75, 1.05], [9.78, 5.82, 3.18], [10.47, 0.93, 12.83]], "Te": [[9.25, 12.82, 11.82], [10.87, 0.61, 7.87], [13.49, 7.55, 14.17], [7.61, 13.76, 0.37], [7.5, 4.65, 3.57], [7.9, 13.1, 8.28], [4.03, 10.37, 3.65], [6.86, 7.93, 1.79], [3.64, 4.6, 10.23], [14.59, 6.01, 10.22], [14.67, 2.73, 3.34], [12.5, 11.41, 13.13], [0.9, 7.24, 12.4], [7.57, 5.88, 9.37], [12.32, 2.09, 4.65], [4.0, 6.09, 13.64], [2.89, 9.21, 6.61], [13.67, 5.02, 2.09], [11.32, 5.16, 7.63], [2.78, 6.3, 3.2], [5.31, 13.14, 3.84], [13.68, 13.11, 5.95], [3.56, 9.4, 14.46], [11.4, 14.22, 10.74], [9.91, 7.72, 12.6], [14.3, 10.16, 0.06], [8.07, 10.91, 9.95], [0.02, 9.4, 3.45], [12.82, 6.25, 4.4], [7.29, 7.65, 11.49], [8.26, 11.78, 2.19], [5.88, 4.35, 0.02], [6.22, 8.81, 4.38], [2.2, 0.64, 4.95]]}}, "density": {"method": "The volume that VASP's r²SCAN+rVV10 gave after the learned potential's quench.", "known_error": "It was about 4% under the measured density in 32 chalcogenide glasses and films.", "g_per_cm3": 4.99}, "thermal_conductivity": {"method": "Calculated by the harmonic theory of Allen and Feldman, in r²SCAN+rVV10 without spin, by our plane-wave PAW DFT code. That relaxed the cell's atoms again at its volume, to 0.003 eV/Å, and found its force constants by perturbation theory, at 300 eV and Γ. They were interpolated to 4×4×4 wavevectors. The long-ranged forces of the Born charges are left out in this cell, where the filled and empty levels at that k-point, which may be a defect's, lie within 0.5 eV, and the levels there are smeared by 0.05 eV. A mode's diffusivity sums its couplings to the others by the heat flux, and we gave that sum's delta function a Gaussian's standard deviation of 0.31 meV, which is four spacings of the lower half of the modes. The modes have Bose–Einstein statistics, and the structure is frozen at every temperature. Anharmonicity, the long free paths of sound waves, any electrons' heat and a film's interfaces are left out.", "known_error": "It usually reads low, and it failed its check on changes. For about 35 chalcogenide glasses and films at room temperature, it gave a median of about 0.75 of the measured value, and 0.6 to 1.15 for eight in ten. Most bulk selenides read about 0.7, as did Ge₂Sb₂Te₅, the best-measured film, while one laboratory's films and two Te-rich glasses mostly read high. It followed the changes among bulk Ge–Ga–Se glasses, but among like tellurides it did worse than assuming none. Other temperatures are unchecked, and many such glasses soften or crystallise below 600 K.", "cautions": ["Some of these results are doubtful; see the notes after them."], "at_300_k_w_per_m_k": 0.138, "along_x_y_and_z_at_300_k_w_per_m_k": [0.132, 0.146, 0.135], "by_temperature_w_per_m_k": {"100 K": 0.129, "150 K": 0.134, "200 K": 0.136, "250 K": 0.137, "300 K": 0.138, "400 K": 0.138, "500 K": 0.139, "600 K": 0.139}, "notes_on_the_results": {"cautions": ["In this cell, some interpolated modes away from Γ are imaginary, and are left out."]}}, "run_times": ["r²SCAN+rVV10 relaxation, perturbation theory and Allen–Feldman sums in our DFT code (103 atoms): 3,474 s on 16 vCPUs (AMD EPYC)."]}